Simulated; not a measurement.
{"formula": "Cd2NiPaO6", "space_group": "C2/m", "property": "refractive index and optical absorption", "method": {"name": "r²SCAN+U by independent particles, moved to HSE06's gap, without excitons, local fields, phonons or spin–orbit coupling", "program": "dft", "known_error": "We have no test on magnets, and in our tests on 54 other crystals with direct gaps over 1.2 eV, it missed the refractive index measured below the gap by 3% on average."}, "notes": ["The onsets share the error of HSE06's gap. In our tests on 44 magnetic insulators of 3d metals, HSE06 missed the measured gap, mostly an edge of absorption, by 0.7 eV on average, and was usually too wide.", "Coordinates of k are in the reciprocal axes of the conventional cell.", "The remaining notes are on the crystal's structure and ground state.", "Few compounds of Pa have been made, so a missing competing phase is likelier than usual.", "In our tests on oxides, the gap in r²SCAN with a U missed measured ones by 0.5 eV on average, and was about as often too wide as too narrow.", "r²SCAN+U can choose the wrong magnetic order, or give one to a crystal that really has none."], "caution": "Some of these results are doubtful; see the notes after them.", "structure": {"cell": {"a": 9.585, "b": 5.651, "c": 5.438, "beta": 121.33}, "sites": [["Cd", "4i", 0.253, 0, 0.788], ["Ni", "2a", 0, 0, 0], ["Pa", "2d", 0, 0.5, 0.5], ["O", "4i", 0.2551, 0, 0.3916], ["O", "8j", 0.0704, 0.2329, 0.8416]], "relaxed_in": "r²SCAN+U (U = 2.4 eV on Ni)", "starting_structure": "a calculated one from the Alexandria database"}, "values": {"refractive_index_at_long_wavelengths": 2.27, "electronic_permittivity": 5.16, "refractive_index_at_589_nm": 2.43, "refractive_index_at_589_nm_by_polarisation": {"at 48° from a": 2.27, "along b": 2.47, "at 17° from c": 2.53}, "birefringence_at_long_wavelengths": 0.189, "birefringence_at_589_nm": 0.261, "abbe_number": null, "onset_of_direct_absorption_at_1_per_μm_eV": 2.32, "onset_above_band_gap_eV": 0.2, "onset_of_direct_absorption_at_10_per_μm_eV": 3.18, "direct_absorption_at_589_nm_per_μm": 0, "efficiency_of_an_ideal_solar_cell_0.5_μm_thick_by_direct_absorption_percent": 13.3}, "ground_state": {"method": "r²SCAN+U", "program": "dft", "energy_above_hull_meV_per_atom": 114, "magnetic_order": "ferromagnetic", "kind_of_order_is_decided_in_this_method": false}, "notes_on_the_results": {"notes": ["Every transition is moved up by 1.43 eV, which makes the least direct gap 2.32 eV, as in HSE06. The band gap in HSE06 is 2.12 eV, and without phonons nothing is absorbed between the two.", "The transition across r²SCAN+U's least direct gap, at a point near k = (1, 0.15, −0.5), is weak: its Kane energy 2|p|²/m is 0.04 eV, as a mean over polarisations. No transition at that point up to 3.0 eV higher has a mean Kane energy of 1 eV.", "Some polarisation reaches 1 per μm at 2.32 eV, and at 2.72 eV all of them do, a spread of 0.41 eV. The first polarisation lies at 7° from a and the last at 11° from c, 63° apart.", "Up to 9 eV, the mean ε₂, smoothed by 0.1 eV, has peaks of 3.7 at 3.4 eV, 3.6 at 5.1 eV and 4.9 at 6.5 eV.", "The mean index rises by 0.1147 from 656 to 486 nm, for an Abbe number of 12.5, which doesn't count, since the crystal absorbs at or near those wavelengths.", "Sunlight (AM1.5G) offers 12.1 mA/cm² above the band gap of 2.12 eV, of which a film 500 nm thick on a mirror, with no reflection at its front, absorbs 8.0 by direct transitions. With only the radiative loss of a perfect absorber with that gap, a film's efficiency would be 13.3%. That is as uncertain as the absorption near the edge.", "The shift exceeds the gap that it corrects, so the strength of the absorption near the edge is uncertain. Where that absorption is strong, the index is uncertain too, even at long wavelengths. In a magnet one shift for all transitions is crude, and those within an ion's own shell, which colour many such crystals, are missing. If p, d or f levels of Pa form a band edge, spin–orbit coupling mixes them, which can brighten a weak or forbidden transition, though not one that parity forbids, and can shrink the spread between polarisations. r²SCAN+U misplaces the f levels of Pa, so the transitions from or to them are unreliable.", "The remaining notes are on the crystal's structure and ground state.", "The magnetic order is undecided, since the lowest states are too close to rank with confidence.", "The gap depends on the order: in r²SCAN+U and on the same k-points, another state, with opposed spins and no net moment, has a gap that is 0.38 eV wider."]}, "run_times": {"this_property": ["HSE06 single point with band energies (10 atoms, 60 k-points, bands at 7 k-points, spin-polarised): 1.9 min on 16 vCPUs (AMD EPYC).", "r²SCAN+U single point with independent-particle optics, 2 runs (10 atoms, 384 k-points, spin-polarised): 47 s (1 k-point for the optics, 31 empty bands) and 7.6 min (46 empty bands, k·p interpolation between the k-points) on 16 vCPUs (Intel Xeon).", "Together these used 2.7 vCPU-hours."]}}